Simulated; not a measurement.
{"formula": "NaMgZnF6", "space_group": "P4_2nm", "property": "magnetic ground state among collinear orders", "method": {"name": "r²SCAN", "program": "dft", "known_error": "On oxides and halides that come out as metals without a U in our tests, it told rightly whether a magnet has a net moment or is an antiferromagnet in 25 of 44, and gave moments to 32 of 38 that have no magnetic order. Its competing phases and elements may have used any of our builds. Put on one zero, their energies agreed within 0.13 meV per atom in nine of ten, but about one magnetic run in fifty ended in another state."}, "notes": ["The moments are spins alone, and a site's is that within a sphere whose radius is about 0.4 of its atom's shortest bond.", "A label such as F1 counts that element's sites, in the structure's order.", "Without a U, r²SCAN can turn an insulating oxide or halide with moments into a metal.", "r²SCAN can give a metal moments that are too large, or that the real one lacks, and can choose the wrong order."], "caution": "Some of these results are doubtful; see the notes after them.", "structure": {"cell": {"a": 4.778, "c": 9.35}, "sites": [["Na", "2a", 0, 0, 0], ["Mg", "2a", 0, 0, 0.3291], ["Zn", "2a", 0, 0, 0.6677], ["F", "4c", 0.1767, 0.1767, 0.5033], ["F", "4c", 0.2034, 0.2034, 0.8144], ["F", "4c", 0.2093, 0.2093, 0.1816]], "relaxed_in": "r²SCAN", "starting_structure": "a calculated one from the Alexandria database"}, "values": {"magnetic_order": "ferromagnetic", "kind_of_order_is_decided_in_this_method": true, "net_moment_μB_per_formula_unit": 1.0, "magnetisation_T": 0.11, "site_moments_μB": {"Zn": 0.27, "F1": 0.16, "F2": 0.12, "F3": 0.09}, "spin_polarisation_at_fermi_level_percent": -100, "whole_band_gap_of_the_insulating_spin_eV": 7.52, "list_of_orders": [{"order": "parallel spins", "energy_meV_per_magnetic_atom": 0}, {"order": "spins opposed in none of the Zn–Zn pairs at 4.78 Å and half at 5.77 Å", "energy_meV_per_magnetic_atom": 5.4}, {"order": "spins opposed in all of the Zn–Zn pairs at 4.78 Å and half at 5.77 Å", "energy_meV_per_magnetic_atom": 5.6}, {"order": "spins opposed in none of the Zn–Zn pairs at 4.78 Å and all at 5.77 Å", "energy_meV_per_magnetic_atom": 10.6}]}, "ground_state": {"method": "r²SCAN", "program": "dft", "energy_above_hull_meV_per_atom": 68}, "notes_on_the_results": {"notes": ["By their coarse meshes of k-points, the list's energies can be several meV off.", "The polarisation is averaged over about 0.1 eV, and is negative since it favours the minority spin.", "This is the lowest state found from nine collinear starts. The list's distances and energies, per Zn, are from rougher runs with fewer k-points, on the structure relaxed from parallel spins. With the full k-points, and relaxed only where that promised a gain, the best other state of short period (spins opposed in all of the pairs at 4.78 Å and half at 5.77 Å) lies 6.0 meV per Zn higher. An order that turns over less often, as with two layers up and two down, or unevenly, as with one spin in four, lies closer to parallel spins, at +5.4 meV per Zn with the full k-points, but isn't counted as the best other state. At least one more order whose period is longer than the shortest in its direction lies closer too, and isn't counted either. The list leaves out further states, from +14.9 up.", "It is a half-metal, with its gap in the majority spin."]}}